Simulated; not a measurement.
{"formula": "MgHg3S4", "space_group": "P-43m", "property": "point defect", "of": {"defect": "S on Hg's site"}, "method": {"name": "HSE06 supercell at one k-point, with the atoms held where r²SCAN+rVV10 left them after a search in PBEsol, and corrected for its size", "program": "VASP 6.6.1, with our DFT code for the band gap and the permittivities, and pydefect 0.10.1 for the correction"}, "notes": ["Charges from +4 to −2 were calculated, in a supercell of 48 atoms whose images lie 10.1 Å apart. There, at one mean-value k-point, away from Γ, VASP relaxed 28 defect structures with PBEsol, and then, with r²SCAN+rVV10, the best at each charge that the defect held. A relaxation stops, often at its first step in the second functional, once it is predicted to gain under 4 meV more in the first or 8 meV in the second, and that gain is counted. One that runs out of steps may have up to 50 meV left. The size correction (after Kumagai and Oba) uses a static permittivity of 16.6.", "Only the nearest neighbours are listed, so longer bonds may be left out.", "The remaining notes are on the crystal's structure and ground state.", "Without spin–orbit coupling, a narrow gap in r²SCAN+rVV10 of a compound of Sb, Te, Hg or Tl can be too wide as well as too narrow."], "caution": "Some of these results are doubtful; see the notes after them.", "structure": {"cell": {"a": 5.83}, "sites": [["Mg", "1a", 0, 0, 0], ["Hg", "3c", 0, 0.5, 0.5], ["S", "4e", 0.2422, 0.2422, 0.2422]], "relaxed_in": "r²SCAN+rVV10", "starting_structure": "a calculated one from the Alexandria database"}, "values": {"host_band_gap_eV": 1.37, "stable_charges": [4, 3, 2, 1, 0], "transition_levels": [{"charges": "+4/+3", "above_valence_band_eV": 0.09, "below_conduction_band_eV": 1.28}, {"charges": "+3/+2", "above_valence_band_eV": 0.29, "below_conduction_band_eV": 1.08}, {"charges": "+2/+1", "above_valence_band_eV": 0.36, "below_conduction_band_eV": 1.01}, {"charges": "+1/0", "above_valence_band_eV": 0.76, "below_conduction_band_eV": 0.61}]}, "ground_state": {"method": "r²SCAN+rVV10", "program": "our DFT code", "energy_above_hull_meV_per_atom": 54, "magnetic_order": "none"}, "notes_on_the_results": {"notes": ["VASP then ran HSE06 on seven of the defect's structures and on the perfect cell, with the atoms held. Those are the states that were stable in r²SCAN or might become so, and the hybrid hasn't tested any other charge. The valence-band top is the perfect cell's highest level, moved by r²SCAN's step from its k-point to the true top, and the gap of 1.4 eV is HSE06's by our DFT code. These values leave out spin–orbit coupling, which narrows the ground state's gap by 0.03 eV.", "As the Fermi level rises through the gap, the defect's charge goes from +4 to +3, then +2, then +1, then 0. (+4/+3) lies 0.09 eV above the valence-band top and 1.28 eV below the conduction-band bottom. (+3/+2) lies 0.29 eV above the valence-band top and 1.08 eV below the conduction-band bottom. (+2/+1) lies 0.36 eV above the valence-band top and 1.01 eV below the conduction-band bottom. (+1/0) lies 0.76 eV above the valence-band top and 0.61 eV below the conduction-band bottom. No negative state was found to be stable in the gap (though the crossing (0/−1) lies only 0.10 eV inside the conduction band).", "Counting from the valence-band top, the study from r²SCAN+rVV10's energies, in the same gap, has (+3/+2) at 0.09 eV; (+2/+1) at 0.39 eV; (+1/0) at 0.70 eV; (0/−1) at 1.25 eV; (−1/−2) at 1.31 eV.", "At a charge of +4, it has 4 S at 2.03 to 2.08 Å, where Hg had 4 S at 2.55 Å. At a charge of +3, with one unpaired electron and 53% of the atoms' spin on one S, it has 3 S at 2.04 to 2.08 Å, where Hg had 4 S at 2.55 Å (of which 1 S is now 2.88 Å away). At a charge of +2, it has 3 S at 2.04 to 2.57 Å, where Hg had 4 S at 2.55 Å (of which 1 S is now 2.83 Å away). At a charge of +1, with one unpaired electron and 44% of the atoms' spin on one S, it has 2 S at 2.03 to 2.09 Å, where Hg had 4 S at 2.55 Å (of which 2 S are now 2.97 Å away), and lies 0.7 Å off the site. At a charge of 0, it has 2 S at 2.07 to 2.19 Å, where Hg had 4 S at 2.55 Å (of which 2 S are now 2.94 to 3.31 Å away), and lies 1.0 Å off the site.", "That near the valence-band top, and at so high a charge, (+4/+3) and (+3/+2) may not lie in the gap at all, given the error of the correction for the cell's size.", "The charges +3 and +2 are stable by 0.10 eV at most, which is within this method's error, so they may not all be stable."], "on_the_method": {"known_error": "This sort of defect wasn't checked systematically, but donors' levels deeper than 0.1 eV were 0.3 eV from measured ones on average, and anion vacancies' 0.5 eV."}}, "run_times": {"this_property": ["Our DFT code, r²SCAN single point, 2 runs (8 atoms): 7 s (54 k-points) and 13 s (256 k-points) on 4 vCPUs (Intel Xeon).", "Our DFT code, r²SCAN single point with band energies, 2 runs (8 atoms, 108 k-points): 5 s (bands at 3 k-points) and 9 s (bands at 51 k-points) on 4 vCPUs.", "Our DFT code, HSE06 single point (8 atoms, 5×5×5 k-mesh): 22 s on 16 vCPUs (AMD EPYC).", "Our DFT code, r²SCAN single point with band energies (8 atoms, 5×5×5 k-mesh, bands at 4 k-points): 6 s on 4 vCPUs (AMD EPYC).", "Our DFT code, r²SCAN DFPT Γ-point phonons, permittivity and Born charges with their ground state (8 atoms, 108 k-points, 9×9×9 k-mesh for the density and further k-points of its own for the field's response): 50 s on 16 vCPUs (AMD EPYC).", "pydefect, finite-size charge corrections, 34 runs: 2 to 3 s each on 4 vCPUs, summing to 82 s.", "Its runs, timed or not, include those on the perfect crystal, and the semilocal search for the defect's structures."]}}